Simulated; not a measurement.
{"formula": "CoNiPt6", "space_group": "P4/mmm", "property": "orbital make-up of the electronic states", "method": {"name": "r²SCAN, with Löwdin's projections of the states", "program": "our DFT code", "known_error": "In our tests on 61 crystals, our DFT code and VASP agreed within 0.05 eV on a centre and 1 point on a share nine times in ten, but another choice of orbitals often changes a share by 10 to 60% of itself, and typically moves a centre by 0.1 eV, or by 0.3 for an early metal's d and 0.7 for a metal's p."}, "notes": ["Our DFT code projects the states on free atoms' orbitals, made orthogonal by Löwdin's method, and our own script averages over energy, so counts and shares are approximate.", "A shell's centre is the mean energy of the middle 80% of its filled states, over all its element's atoms, and its marks are the means around their 10% and 90% points. Its count includes its share of the bonds, so a formally empty shell has one too.", "Energies are from the Fermi level, and states are counted down to −12 eV. A shell may have gaps between its marks, so its centre is a mean and needn't be a level. Weight in a distant band can pull a mark far out, and the centre too.", "Densities of states are of both spins, and are converged to about 5%, except beside narrow peaks and in dips. Those at the Fermi level are averaged over about 0.1 eV, so beside a steep edge they take in its tail.", "The rest of the states lies in shells that aren't named, such as most elements' outer s, or in no orbital, as between the atoms. Most metals' empty p shells aren't projected on, so their neighbours' counts and shares take in part of that weight.", "These states are calculated without spin–orbit coupling, which would split Pt 5d.", "The remaining notes are on the crystal's structure and ground state.", "r²SCAN puts the magnetic metals Cr, Fe and Co too low in energy beside many of their compounds, so one that has been made can seem unstable, most of all where that element is among its competing phases.", "r²SCAN can give a metal moments that are too large, or that the real one lacks, and can choose the wrong order."], "structure": {"cell": {"a": 3.858, "c": 7.723}, "sites": [["Co", "1a", 0, 0, 0], ["Ni", "1b", 0, 0, 0.5], ["Pt", "1c", 0.5, 0.5, 0], ["Pt", "1d", 0.5, 0.5, 0.5], ["Pt", "4i", 0, 0.5, 0.2499]], "relaxed_in": "r²SCAN", "starting_structure": "a calculated one from the Alexandria database"}, "values": {"filled_shells": {"Co 3d": {"electrons_per_atom": 7.5, "centre_eV": -2.75, "lower_mark_eV": -5.2, "upper_mark_eV": -0.7}, "Ni 3d": {"electrons_per_atom": 8.7, "centre_eV": -1.83, "lower_mark_eV": -4.0, "upper_mark_eV": -0.4}, "Pt 5d": {"electrons_per_atom": 8.9, "centre_eV": -3.64, "lower_mark_eV": -6.2, "upper_mark_eV": -1.0}}, "states_at_the_fermi_level_per_eV_per_atom": 1.16, "mean_states_per_eV_per_atom_in_ranges_from_the_fermi_level": {"−1.5 to 0 eV": 1.33, "−0.3 to 0 eV": 1.19, "0 to 0.3 eV": 0.91, "0 to 1.5 eV": 0.68}, "shares_at_the_fermi_level_percent": {"Pt 5d": 62, "Ni 3d": 23, "Co 3d": 7, "the rest": 7}, "states_at_the_fermi_level_per_eV_per_atom_of_its_element": {"Co 3d": 0.66, "Ni 3d": 2.16, "Pt 5d": 0.96}}, "ground_state": {"method": "r²SCAN", "program": "our DFT code", "energy_above_hull_meV_per_atom": 7, "magnetic_order": "ferromagnetic"}, "notes_on_the_results": {"notes": ["Within 1.5 eV of the Fermi level the density of states, per eV and atom and averaged over about 0.1 eV, is highest (1.79) at −1.00 eV. Within 1.5 eV of the Fermi level it is lowest (0.27) at the upper end of that range."]}, "run_times": {"this_property": ["Our DFT code, r²SCAN single point with density of states (8 atoms, 405 k-points, 2,601-point k-mesh for the density of states, spin-polarised): 36 s on 16 vCPUs (AMD EPYC)."]}}